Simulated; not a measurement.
{"formula": "Ba2SnS4", "space_group": "Pna2_1", "property": "spin–orbit splittings at the band edges", "method": {"name": "r²SCAN with spin–orbit coupling", "program": "dft", "known_error": "In our tests on 11 semiconductors with no atom heavier than tellurium, r²SCAN's split-off energies were typically 5% under the measured ones (in Carrier and Wei, arXiv:cond-mat/0403409), while its gaps are usually too narrow, and its spin splittings have had only one test against measurement (Sakano et al., arXiv:1205.3005)."}, "notes": ["The bands, and so the gap, were made self-consistent with spin–orbit coupling, with no atom moved.", "The remaining notes are on the crystal's structure and ground state.", "A real form can lie above another if it is made at high pressure or temperature. DFT can also misrank two forms, as r²SCAN puts rutile above anatase, and hcp Co above bcc.", "The gap in r²SCAN+rVV10 is typically 20 to 30% too narrow, by our tests."], "caution": "Some of these results are doubtful; see the notes after them.", "values": {"r²SCAN_gap_without_the_coupling_eV": 2.91, "r²SCAN_gap_with_the_coupling_eV": 2.9, "valence_top_at": "Γ", "conduction_bottom_at": "Γ", "valence_spin_splitting_meV": 0, "valence_spin_splitting_coefficient_α_eV_Å": 0.07, "conduction_spin_splitting_meV": 0, "conduction_spin_splitting_coefficient_α_eV_Å": "under 0.05"}, "structure": {"cell": {"a": 17.811, "b": 7.398, "c": 12.62}, "sites": [["Ba", "4a", 0.0567, 0.2283, 0], ["Ba", "4a", 0.1264, 0.1959, 0.385], ["Ba", "4a", 0.1257, 0.7186, 0.7639], ["Ba", "4a", 0.1885, 0.6987, 0.1512], ["Sn", "4a", 0.0237, 0.2737, 0.6545], ["Sn", "4a", 0.2321, 0.7139, 0.4932], ["S", "4a", 0.0048, 0.0388, 0.7776], ["S", "4a", 0.0378, 0.4603, 0.2226], ["S", "4a", 0.0439, 0.7907, 0.9948], ["S", "4a", 0.1125, 0.8398, 0.5276], ["S", "4a", 0.149, 0.3557, 0.6169], ["S", "4a", 0.1985, 0.1392, 0.1515], ["S", "4a", 0.2022, 0.4828, 0.9366], ["S", "4a", 0.2482, 0.9974, 0.8571]], "relaxed_in": "r²SCAN+rVV10", "starting_structure": "a measured one from the Crystallography Open Database"}, "ground_state": {"method": "r²SCAN+rVV10", "program": "dft", "energy_above_hull_meV_per_atom": 14, "magnetic_order": "none"}, "notes_on_the_results": {"notes": ["Without the coupling, the valence edge at Γ has three levels within 97 meV. With it, the second pair of levels there lies 74 meV lower than the first, and the third 118 meV lower. The closest fit to one threefold level has a split-off energy of 51 meV. That doesn't count as a value, since without the coupling another level lies only 54 meV beyond them, and may be among those pairs.", "Without the coupling, the conduction edge isn't a threefold level that lies clear of the other bands, so it gets no split-off energy.", "Spins at the valence edge: the band's two branches lie within 1 meV of each other. Near Γ they part by 2αk, with a linear coefficient α of 0.07 eV Å along [0 1 0] and next to nothing across it. The spins keep mostly to one axis, along [1 0 0]. Their component along it makes up 100% of their squared length, with each direction of k weighted by its splitting squared. Rashba's pattern makes up 47% of the spins' squared length, with the same weights.", "Spins at the conduction edge: the band's two branches lie within 1 meV of each other. Near Γ they have no splitting that is linear in k, or one with a coefficient under 0.05 eV Å. The fit gives about 0.008, which is too small to be resolved here.", "The remaining notes are on the crystal's structure and ground state.", "The crystal lies 14 meV per atom above another structure of this formula, one from the Materials Project in space group P2_1/c."]}, "run_times": {"this_property": ["r²SCAN single point, 2 runs (56 atoms): 18 s (8 k-points) and 42 s (45 k-points) on 16 vCPUs (AMD EPYC).", "r²SCAN single point with band energies, 2 runs (56 atoms, 8 k-points): 20 s (bands at 4 k-points) and 66 s (bands at 27 k-points) on 16 vCPUs (AMD EPYC).", "r²SCAN+SOC single point with band energies (56 atoms, 8 k-points, with a search for the band edges over many further k-points): 16 min on 16 vCPUs (AMD EPYC).", "Together these used 4.9 vCPU-hours."]}}